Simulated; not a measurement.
{"formula": "ZrFe4Al8", "space_group": "I4/mmm", "property": "Raman spectrum", "method": {"name": "harmonic modes at Γ, from force constants by displacements in r²SCAN", "program": "The DFT code, with our own scripts for the modes and their symmetries", "known_error": "In our tests on 8 metals, half of 23 measured Raman lines were met within 2.1%, but three were 13 to 15% off."}, "notes": ["The lines' areas aren't calculated.", "Scattering by magnons is left out.", "The k-points can move a metal's low modes far: in our tests a denser mesh raised one by half in one metal, and made a large imaginary one real in another.", "The remaining notes are on the crystal's structure and ground state.", "r²SCAN can give a metal moments that are too large, or that the real one lacks, and can choose the wrong order."], "caution": "Some of these results are doubtful; see the notes after them.", "structure": {"cell": {"a": 8.604, "c": 4.952}, "sites": [["Zr", "2a", 0, 0, 0], ["Fe", "8f", 0.25, 0.25, 0.25], ["Al", "8i", 0.3381, 0, 0], ["Al", "8j", 0.2838, 0.5, 0]], "relaxed_in": "r²SCAN", "starting_structure": "a calculated one from the Materials Project"}, "values": {"lines_allowed_by_symmetry": 8, "strongest_line_cm-1": null, "strongest_line_percent_of_area": null, "strongest_line_efficiency_1e-9_per_cm_per_sr": null, "total_efficiency_1e-9_per_cm_per_sr": null, "lines": [{"frequency_cm-1": 181, "symmetry": "B1g", "kinetic_energy_and_motion": "Al 100%"}, {"frequency_cm-1": 183, "symmetry": "Eg", "kinetic_energy_and_motion": "Al 100%"}, {"frequency_cm-1": 271, "symmetry": "B2g", "kinetic_energy_and_motion": "Al 100%"}, {"frequency_cm-1": 299, "symmetry": "A1g", "kinetic_energy_and_motion": "Al 100%"}, {"frequency_cm-1": 307, "symmetry": "B1g", "kinetic_energy_and_motion": "Al 100%"}, {"frequency_cm-1": 331, "symmetry": "A1g", "kinetic_energy_and_motion": "Al 100%"}, {"frequency_cm-1": 353, "symmetry": "Eg", "kinetic_energy_and_motion": "Al 100%"}, {"frequency_cm-1": 409, "symmetry": "B2g", "kinetic_energy_and_motion": "Al 100%"}], "optical_modes_by_where_symmetry_allows_them": {"Raman": "2A1g + 2B1g + 2B2g + 2Eg", "infrared": "4A2u + 7Eu", "neither Raman nor infrared": "A1u + 2A2g + 2B1u + 3B2u"}}, "ground_state": {"method": "r²SCAN", "program": "dft", "energy_above_hull_meV_per_atom": 0, "magnetic_order": "ferromagnetic"}, "notes_on_the_results": {"notes": ["In r²SCAN the crystal has no gap, so any laser would be in resonance.", "A separate calculation of its harmonic spectrum, by frozen waves, found no imaginary mode at its own wavevectors."]}, "run_times": {"this_property": ["r²SCAN finite-difference Γ-point phonons with their ground state (13 atoms, 500 k-points, spin-polarised): 6.3 min on 16 vCPUs (AMD EPYC)."]}}